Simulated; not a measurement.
{"formula": "MgH2", "space_group": "P4_2/mnm", "property": "effective masses", "method": {"name": "r²SCAN without spin–orbit coupling or phonons, as the bare bands' conductivity masses, averaged over each edge's carriers at 300 K", "program": "The DFT code and BoltzTraP2 26.3.1", "known_error": "In our tests against HSE06 with spin–orbit coupling, r²SCAN's mean masses were 8% off for the electrons of 12 semiconductors and 13% off for the holes of nine, which were mostly too light."}, "notes": ["A carrier's mass is the harmonic mean over directions.", "The distance to the next band is the least at one k-point, among the states within 0.1 eV of the edge.", "Coordinates of k are in the reciprocal axes of the conventional cell.", "The remaining notes are on the crystal's structure and ground state.", "The gap in r²SCAN is typically 20 to 30% too narrow, by our tests."], "values": {"electron_mass_mₑ": 0.51, "electron_masses_by_direction_mₑ": {"in the ab plane": 0.52, "along c": 0.5}, "electron_density_of_states_mass_mₑ": 1.3, "effective_density_of_conduction_states_at_300_K_per_cm3": 3.7e+19, "conduction_bottom_at": "near k = (0.4, 0.4, 0.5)", "distance_to_the_next_conduction_band_eV": 0.15, "hole_mass_mₑ": 1.4, "hole_masses_by_direction_mₑ": {"in the ab plane": 0.99, "along c": 6.6}, "hole_density_of_states_mass_mₑ": 8.8, "effective_density_of_valence_states_at_300_K_per_cm3": 6.5e+20, "valence_top_at": "near k = (0.14, 0.14, 0.04)", "distance_to_the_next_valence_band_eV": 0.75}, "structure": {"cell": {"a": 4.485, "c": 2.996}, "sites": [["Mg", "2a", 0, 0, 0], ["H", "4f", 0.3047, 0.3047, 0]], "relaxed_in": "r²SCAN", "starting_structure": "a measured one from the Crystallography Open Database"}, "ground_state": {"method": "r²SCAN", "program": "dft", "energy_above_hull_meV_per_atom": 0, "magnetic_order": "none"}, "run_times": {"this_property": ["r²SCAN single point with band energies, 7 runs (6 atoms, 144 k-points): from 4 s (bands at 96 k-points) to 7 s (bands at 279 k-points) on 4 vCPUs (AMD EPYC), summing to 37 s.", "BoltzTraP2, band interpolation and Boltzmann transport (6 atoms, 6 bands, 685 irreducible k-points): 52 s on 4 vCPUs (Intel Xeon).", "Together these used 5.9 vCPU-minutes."]}}